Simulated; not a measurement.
{"formula": "MgHf5Zn6", "space_group": "Immm", "property": "optical response and colour of a metal", "method": {"name": "r²SCAN", "program": "dft", "known_error": "In our tests on 21 metals, its reflectance near 633 nm missed the measured one by 4 percentage points in the median, but by 19 to 28 in copper, TiN and AuAl₂, and in an earlier test by 38 in VN."}, "notes": ["The spectrum is that of independent particles, without local fields or spin–orbit coupling. The free electrons' damping isn't calculated, but taken as 0.1 eV. The transitions between bands are smeared by 0.1 eV, and their lifetimes, which would smooth peaks and dips, are left out.", "A reflectance is a flat surface's at normal incidence, and the colour is that of its mirror reflection in daylight. They and ε are means over polarisations. The film is free-standing and has that mean ε, and the sunlight is AM1.5G. The sphere is far smaller than the wavelength, and a value for a range is a mean over photon energy.", "The lowest plasmon is taken as the first energy at which ε₁ rises through zero with an ε₂ under 2, or under 5 if that zero is sharp. The strongest peak of energy loss can lie far higher. Over 8 eV ε₁ often grazes zero, so the plasmon can be many eV wide, and another zero could have counted. Its energy hasn't been tested against measurement."], "structure": {"cell": {"a": 4.575, "b": 6.627, "c": 13.873}, "sites": [["Mg", "2a", 0, 0, 0], ["Hf", "2d", 0.5, 0, 0.5], ["Hf", "4i", 0, 0, 0.3343], ["Hf", "4j", 0.5, 0, 0.1652], ["Zn", "4h", 0, 0.2589, 0.5], ["Zn", "8l", 0, 0.2457, 0.1654]], "relaxed_in": "r²SCAN", "starting_structure": "a calculated one from the Alexandria database"}, "values": {"unscreened_plasma_energy_of_free_electrons_eV": 2.7, "least_unscreened_plasma_energy_over_polarisations_eV": 2.01, "polarisation_of_plasmon_and_onset": "along a", "lowest_plasmon_eV": 15.22, "interband_onset_eV": null, "reflectance_percent": {"450 nm": 54, "550 nm": 55, "633 nm": 54, "650 nm": 54}, "permittivity_at_633_nm": {"ε1": 3.8, "ε2": 23}, "interband_ε2": {"0.5 eV": 37, "0.75 eV": 40, "1 eV": 33, "1.25 eV": 28, "1.5 eV": 28, "2 eV": 23, "3 eV": 15, "5 eV": 6.3}, "colour_CIELAB": {"L*": 79, "a*": -1, "b*": 0, "C*": 1}, "sunlight_absorbed_by_an_opaque_piece_percent": 44, "daylight_through_a_10_nm_film_percent": 20, "width_of_hyperbolic_range_eV": 0.0, "absorption_of_a_small_sphere_in_water_um2_per_um3": {"400 to 700 nm": 13, "700 to 1350 nm": 4.5}, "mean_interband_ε2_from_800_to_2500_nm": 33}, "ground_state": {"method": "r²SCAN", "program": "dft", "energy_above_hull_meV_per_atom": 34, "magnetic_order": "none"}, "notes_on_the_results": {"notes": ["The free electrons' plasma energy is 2.70 eV (3.1 along a, 2.8 along b and 2.0 along c). The plasmon is given for light polarised along a, where the crystal conducts best. That polarisation's ε₁ first rises through zero at 0.52 eV, but with an ε₂ of 36 that is too damped to count as a plasmon. The lowest zero that is sharp, or has little loss, is the plasmon at 15.22 eV.", "Up to 8 eV, the mean ε₂ of the transitions between bands has a local peak of 7.5 at 6.2 eV. For light polarised along a, the ε₂ of the transitions between bands is already over 1 at 0.3 eV, the lowest energy that is looked at, so no onset is given. A clear window, in which it stays under 1 just above the plasmon, is looked for only where the plasmon lies under 5 eV.", "At 633 nm, depending on the polarisation, it reflects 52% along a, 54% along b and 55% along c, a contrast of 3 points.", "The absorption of a small sphere of it in water has no strong, clear peak between 0.5 and 5 eV, but rises to 80 μm² per μm³ by 5 eV. The sphere's plasmon needs ε₁ near −3.5 and a small ε₂.", "From 2.14 eV to 2.52 eV, ε₁ is negative for one polarisation and positive for another, and that is the widest of several such stretches. But to count as hyperbolic it has to be larger in size than ε₂ in both, and no such range is 0.05 eV wide. Within that stretch it comes nearest at 2.47 eV, where ε is 0.79 + 22i along a, −0.54 + 22i along b and −0.68 + 19i along c."]}, "run_times": {"this_property": ["r²SCAN single point with independent-particle optics (12 atoms, 320 k-points, 160-point k-mesh for the optics, 195 bands, k·p interpolation between the k-points): 6.0 min on 4 vCPUs (Intel Xeon)."]}}